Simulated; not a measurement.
{"formula": "Sr2NiPdP2", "space_group": "P-6m2", "property": "relaxed structure and formation energy", "method": {"name": "r²SCAN", "program": "dft", "known_error": "On magnetic metals in our tests, it missed measured formation enthalpies by 0.08 eV per atom and volumes by 2% on average. Its competing phases and elements may have used any of our builds. Put on one zero, their energies agreed within 0.13 meV per atom in nine of ten, but about one magnetic run in fifty ended in another state."}, "notes": ["A learned potential took the relaxation's first steps, and DFT finished it. No distortion of lower symmetry was looked for, except any that an order of spins or orbitals brings, so the crystal may be unstable against one.", "The hull is built from a list of measured and predicted phases of these elements, in the same method. Most of those were relaxed by a learned potential and then loosely by DFT, which in a few left the potential's cell as it was.", "In our tests the cohesive energies of 22 transition metals missed by 0.4 eV per atom on average, and a compound carries its elements' errors in proportion.", "The states at the Fermi level are averaged over about 0.1 eV.", "A label such as P1 counts that element's sites, in the structure's order.", "Our list of phases has no other structure of this formula, so none was compared."], "caution": "Some of these results are doubtful; see the notes after them.", "values": {"formation_energy_eV_per_atom": -1.012, "energy_above_hull_meV_per_atom": 49, "cohesive_energy_eV_per_atom": 4.2, "band_gap_eV": 0.0, "states_at_fermi_level_per_eV_per_atom": 0.56, "unenhanced_sommerfeld_coefficient_mJ_per_K2_per_mol_of_atoms": 1.31, "density_g_per_cm3": 5.29, "volume_Å3_per_atom": 21.03, "magnetic_order": "ferromagnetic", "kind_of_order_is_decided_in_this_method": false, "dimensions_of_bonding": 3, "is_polar": false, "nearest_neighbours_Å": {"Ni–P": 2.33, "Pd–P": 2.33, "Sr–Ni": 3.2}, "neighbours": {"Sr": "3 Ni at 3.20 Å, 6 P (3 at 3.20 and 3 at 3.26 Å) and 3 Pd at 3.26 Å [SrP₆ octahedron, angles 76 to 103°]", "Ni": "3 P at 2.33 Å and 6 Sr at 3.20 Å [NiP₃ trigonal plane]", "Pd": "3 P at 2.33 Å and 6 Sr at 3.26 Å [PdP₃ trigonal plane]", "P1": "3 Pd at 2.33 Å and 6 Sr at 3.26 Å [PPd₃Sr₆ tricapped trigonal prism]", "P2": "3 Ni at 2.33 Å and 6 Sr at 3.20 Å [PNi₃Sr₆ tricapped trigonal prism]"}, "lowest_mixture_of_other_formulas": [{"formula": "SrNiP", "space_group": "Cmce", "share_of_atoms": 0.5, "formation_energy_eV_per_atom": -1.005, "structure_is_by_analogy": true}, {"formula": "SrPdP", "space_group": "P6_3/mmc", "share_of_atoms": 0.5, "formation_energy_eV_per_atom": -1.117, "structure_is_by_analogy": true}], "energy_above_that_mixture_meV_per_atom": 49}, "structure": {"cell": {"a": 4.036, "c": 8.947}, "sites": [["Sr", "2g", 0, 0, 0.2444], ["Ni", "1c", "1/3", "2/3", 0], ["Pd", "1f", "2/3", "1/3", 0.5], ["P", "1d", "1/3", "2/3", 0.5], ["P", "1e", "2/3", "1/3", 0]], "relaxed_in": "r²SCAN", "before_relaxation": {"source": "a calculated one from the Open Quantum Materials Database", "space_group": "P-6m2", "cell": {"a": 4.062, "c": 9.014}, "sites": [["Sr", "2g", 0, 0, 0.2444], ["Ni", "1c", "1/3", "2/3", 0], ["Pd", "1f", "2/3", "1/3", 0.5], ["P", "1d", "1/3", "2/3", 0.5], ["P", "1e", "2/3", "1/3", 0]]}}, "notes_on_the_results": {"notes": ["Another state ties with parallel spins, which are shown by convention.", "Through its 6 P, Sr shares faces with 2 Sr, edges with 6 Sr, 3 Ni and 3 Pd, and corners with 12 Sr (Sr–P–Sr 137 to 138°), 3 Ni and 3 Pd. Through its 3 P, Ni shares edges with 6 Sr, and corners with 6 Sr and 6 Ni (Ni–P–Ni 120°). Through its 3 P, Pd shares edges with 6 Sr, and corners with 6 Sr and 6 Pd (Pd–P–Pd 120°).", "The formation energy is relative to fcc Sr (ferromagnetic in r²SCAN, unlike the real metal; the moments lower that metal by about 8 meV per Sr atom), ferromagnetic fcc Ni, fcc Pd (ferromagnetic in r²SCAN, unlike the real metal; the moments lower that metal by about 10 meV per Pd atom) and black P (measured enthalpies usually start from red P or else from white P, which lies higher).", "The magnetic order is undecided, since the lowest states are too close to rank with confidence. DFT often gives a metal weak moments that the real one lacks, so this one's may not be real."]}, "run_times": {"relaxation_and_ground_state": ["The learned potential PET-OMat, first guess at the structure, which DFT may not use (6 atoms): 11 s on 4 vCPUs (AMD EPYC).", "r²SCAN single point, 6 runs: from 7 s (6 atoms, 324 k-points, light settings) to 25 s (12 atoms, 162 k-points, spin-polarised, light settings) on 4 vCPUs (AMD EPYC), summing to 82 s.", "r²SCAN single point, 3 runs (12 atoms, spin-polarised): from 19 s to 24 s (both of those: 200 k-points, light settings) on 16 vCPUs (AMD EPYC), summing to 62 s.", "r²SCAN relaxation, 2 runs (6 atoms, 405 k-points, spin-polarised): 11 s (5 steps) and 12 s (4 steps) on 16 vCPUs (AMD EPYC).", "r²SCAN single point with band energies (6 atoms, 864 k-points, bands at 158 k-points, spin-polarised): 15 s on 16 vCPUs (AMD EPYC).", "Together these used 33 vCPU-minutes."]}}